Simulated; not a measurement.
{"formula": "Sr6Co2RuO12", "space_group": "C2/m", "property": "magnetic moments under pressure", "method": {"name": "r²SCAN+U (U = 2.3 eV on Co), from cells of slightly less and more volume with the shape and atoms relaxed, at 0 K", "program": "dft", "known_error": "In our tests of r²SCAN on three strongly magnetic metals, the net moment's fall with pressure was within 12% of the measured one in two of them, but three times too small in YFe₂, and in 29 crystals whose d ln m/d ln V was 1 or more, another meta-GGA found no magnetic order in half, and typically differed by a factor of two in the rest."}, "notes": ["The remaining notes are on the crystal's structure and ground state.", "r²SCAN+U can choose the wrong magnetic order, or give one to a crystal that really has none."], "caution": "The crystal's structure or ground state is in some doubt; see the notes after the results.", "structure": {"cell": {"a": 16.437, "b": 5.471, "c": 6.77, "beta": 113.83}, "sites": [["Sr", "4i", 0.1236, 0, 0.7184], ["Sr", "4i", 0.2181, 0, 0.2855], ["Sr", "4i", 0.4519, 0, 0.7101], ["Co", "4i", 0.3321, 0, 0.9996], ["Ru", "2a", 0, 0, 0], ["O", "4e", 0.25, 0.25, 0], ["O", "4i", 0.0537, 0, 0.3197], ["O", "4i", 0.2817, 0, 0.6879], ["O", "4i", 0.3853, 0, 0.3119], ["O", "8j", 0.0823, 0.2495, -0.0001]], "relaxed_in": "r²SCAN+U (U = 2.3 eV on Co)", "starting_structure": "a guess, made by putting other elements into another crystal's structure, and relaxing or resizing it with learned potentials"}, "values": {"log_moment_slope_with_log_volume": 0.64, "hydrostatic_bulk_modulus_GPa": 120}, "ground_state": {"method": "r²SCAN+U", "program": "dft", "energy_above_hull_meV_per_atom": 3, "magnetic_order": "ferromagnetic", "kind_of_order_is_decided_in_this_method": false}, "notes_on_the_results": {"notes": ["With 2% less and more volume (steps of 0.02 in ln V), and the shape and atoms relaxed, in the same magnetic order, the pressure changes by +2.53 and −2.26 GPa, which is a bulk modulus of 120 GPa. Each 1% of volume changes a by 0.37%, b by 0.34% and c by 0.30%, and the angles too.", "The integral of the spin density's size, which is 0.36 μB per atom, changes by −1.29% when squeezed and by +1.26% when stretched, so d ln m/d ln V is 0.64. The net moment doesn't change.", "The remaining notes are on the crystal's structure and ground state.", "The magnetic order is undecided, since the lowest states are too close to rank with confidence.", "The crystal comes out as a metal with its U, which suits insulators: a U favours moments, and an order of charges or orbitals that would open a gap can be missed.", "The ground state leaves out spin–orbit coupling, which is strong on Ru, and can change or remove the moments, and with them the order and any gap."]}, "run_times": {"this_property": ["r²SCAN+U relaxation in a fixed cell, 9 runs (21 atoms, 330 k-points, spin-polarised): from 93 s (1 step) to 4.4 min (5 steps) on 16 vCPUs (AMD EPYC), summing to 27 min."]}}